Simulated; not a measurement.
{"formula": "Ge3P4", "space_group": "P-43m", "property": "band gap", "method": {"name": "HSE06, without phonons or spin–orbit coupling, but for the values that name the coupling", "program": "dft"}, "notes": ["HSE06's band edges were sought on its k-mesh, at points where the ground state's bands lie at or near their edges, and where its own levels pointed to a narrower gap. So a place that symmetry doesn't fix is usually taken from those bands, and is only rough.", "Coordinates of k are in the reciprocal axes of the conventional cell."], "values": {"band_gap_eV": 0.77, "gap_type": "indirect", "valence_top_at": "near k = (0.14, 0.14, 0)", "conduction_bottom_at": "Γ", "least_direct_gap_eV": 0.82, "least_direct_gap_at": "Γ", "band_gap_with_spin_orbit_eV": 0.77}, "structure": {"cell": {"a": 5.226}, "sites": [["Ge", "3c", 0, 0.5, 0.5], ["P", "4e", 0.2228, 0.2228, 0.2228]], "relaxed_in": "r²SCAN", "starting_structure": "a calculated one from the Alexandria database"}, "ground_state": {"method": "r²SCAN", "program": "dft", "energy_above_hull_meV_per_atom": 45, "band_gap_eV": 0.4, "magnetic_order": "none"}, "notes_on_the_results": {"notes": ["At their nearest, the two edges' k-points lie 0.24 Å⁻¹ apart.", "Spin–orbit coupling doesn't change the gap in r²SCAN on this structure, and so is taken not to change HSE06's."], "on_the_method": {"known_error": "In our tests on 27 semiconductors to which it gave under 1 eV, HSE06 missed the measured gap by 0.2 eV on average."}}, "run_times": {"this_property": ["HSE06 single point with band energies (7 atoms, 5×5×5 k-mesh, bands at 2 k-points): 35 s on 16 vCPUs (Intel Xeon).", "r²SCAN+SOC single point with band energies (7 atoms, 5×5×5 k-mesh, with a search for the band edges over many further k-points): 15 s on 16 vCPUs (AMD EPYC).", "Together these used 13 vCPU-minutes.", "Of these, the runs added for a study of the band edges with spin–orbit coupling (methods run: r²SCAN+SOC) used 4.0 vCPU-minutes.", "A calculation may also rest on runs that weren't added for it."]}}